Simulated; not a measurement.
{"formula": "CdTe", "space_group": "F-43m", "property": "the band gap in LAK, TASK, mTASK or HLE17, semilocal stand-ins for a hybrid", "method": {"name": "a meta-GGA made for gaps, starting from the crystal as relaxed in r²SCAN+rVV10", "program": "VASP 6.6.1", "settings": {"functional": "HLE17"}, "run_in": "HLE17", "in_general": "Each meta-GGA is self-consistent on the ground state's structure and magnetic order, without spin–orbit coupling. In our tests against measured gaps, mean errors for s–p semiconductors and wide-gap insulators were: TASK +0.1 and −0.5 eV, mTASK +0.4 and +0.5, LAK −0.2 and −2.4, HLE17 −0.3 and −1.7, and r²SCAN −0.6 and −2.5. All were low for oxides with empty d shells, and TASK averaged −0.7 in oxides and fluorides. VASP gives the levels, and our own scripts find the band edges. Any check in GPAW calls Libxc through a wrapper of our own for LAK and HLE17, and makes some of its PAW files afresh.", "caveats": ["HLE17's authors scaled its exchange and correlation empirically, partly to match semiconductors' measured band gaps, and this crystal may have been among those used."]}, "values": {"band_gap_in_HLE17_in_eV": 1.4, "excess_of_the_least_direct_gap_over_the_band_gap_in_HLE17_in_eV": 0}, "structure": {"cell": {"a": 6.52}, "sites": [["Cd", "4a", 0, 0, 0], ["Te", "4c", 0.25, 0.25, 0.25]], "relaxed_in": "r²SCAN+rVV10", "starting_structure": "a measured one from the Crystallography Open Database"}, "notes_on_the_results": {"notes": ["Band gap in HLE17, by VASP, on the structure that r²SCAN+rVV10 gave: 1.40 eV, direct, at Γ.", "Band gap in r²SCAN+rVV10 itself, by our DFT code in the ground state: 1.17 eV, direct, at Γ."]}, "run_times": {"this_calculation": ["VASP, HLE17 ground state and band-edge search (2 atoms, 5×5×5 k-mesh): 35 s on 16 vCPUs (AMD EPYC)."]}}